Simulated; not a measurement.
{"material": "amorphous Nb₀.₉Hf₀.₁O₂.₁N₀.₂₃ on Si", "family": "amorphous insulators on silicon, germanium and other cubic channels", "design": {"channel": "Si", "host": "Nb", "guest": "Hf", "share": 0.1, "nitrogen": 0.1}, "what": "one cell of amorphous Nb₀.₉Hf₀.₁O₂.₁N₀.₂₃", "formula": "Hf3Nb27N7O63", "method": "Quenched from the melt with the learned potential PET-MAD, which also gave the vibrations, and relaxed with its cell in r²SCAN (our DFT code). The gap with vibrations is from one snapshot, so its difference from the gap at rest is noisy. A gap is at Γ. It passes over one filled level for every 20 anions, and up to as many empty ones that are spread over fewer than ten atoms. Our DFT code is version 0.2.0, and VASP is version 6.6.1, in our patched build r10. PET-MAD gives forces in two ways, as the gradient of its energy and by a quicker direct prediction, which needn't agree with it. This cell was quenched with the gradient, and the glasses in the method's own check against measurements with the direct forces. The optical permittivity is from r²SCAN in VASP.", "check_against_measurements": {"summary": "This method failed its check, against internal photoemission from one group on 12 channels and photoemission from seven groups on silicon. Between channels, a change in the insulator's conduction edge over the channel's valence edge was 0.68 eV off (root mean square), where 0.5 was allowed and predicting no change gives 0.70. A change of insulator was 0.69 eV off for electrons, against 0.64, and 0.87 for holes, against 0.92. Without silica, both were about twice as far off as predicting no change. Against internal photoemission, the conduction edges of insulators other than silica lay 0.5 eV too low on silicon, on average, and 0.5 eV too high on germanium. Barriers for holes were 0.7 eV too high on average, and Al₂O₃'s and HfO₂'s on silicon 0.9 to 2.3 eV too high. Nine of the alloy channels weren't compared, SiGe among them. The channel's gap, which the barrier for electrons subtracts, is unchecked, as are the density, the permittivity and the bonds.", "properties": {}}, "caveats": ["By our own rule, a cell is partly crystallised if its cations' strongest Bragg peak is over half a perfect crystal's. Glassy ones have 0.15 to 0.4 of it, and some lie between.", "The hybrid's gaps of these glasses can miss those of real films by about 2 eV either way. Silica's is 9.9 eV against a measured 8.9 (Afanas'ev and Stesmans, 2000)."], "quench_ps": 14.1, "partly_crystallised": false, "density_g_cm3": 4.418, "optical_permittivity_zz": 4.772, "gap_ev": {"r2scan": 2.877, "hse06": 3.737, "dielectric_dependent_pbe0": 4.161, "dielectric_dependent_pbe0_with_vibrations": 4.056}, "cations": {"Hf": {"anions_around": 5.667, "median_bond_angstrom": 2.062}, "Nb": {"anions_around": 5.296, "median_bond_angstrom": 1.942}}, "largest_force_left_ev_angstrom": 0.034, "structure_from_learned_potential": {"lattice_angstrom": [[11.654, 0.0, 0.0], [0.0, 11.654, 0.0], [0.0, 0.0, 11.654]], "sites_fractional": [["O", 0.1785, 0.2952, 0.3483], ["O", 0.1048, 0.1677, 0.7451], ["O", 0.4106, 0.0368, 0.1244], ["Hf", 0.7631, 0.082, 0.6693], ["Nb", 0.9083, 0.3172, 0.051], ["O", 0.6457, 0.5528, 0.2431], ["Nb", 0.3751, 0.7032, 0.5967], ["Nb", 0.0053, 0.2972, 0.7381], ["O", 0.4607, 0.9664, 0.78], ["O", 0.528, 0.1719, 0.9429], ["Nb", 0.9239, 0.9375, 0.4317], ["N", 0.0723, 0.3534, 0.5704], ["O", 0.7663, 0.2095, 0.0351], ["Nb", 0.9212, 0.9483, 0.8775], ["O", 0.4415, 0.5964, 0.4784], ["O", 0.8245, 0.0261, 0.5155], ["O", 0.1318, 0.5435, 0.3987], ["O", 0.6173, 0.6123, 0.984], ["O", 0.6143, 0.1588, 0.6726], ["O", 0.8744, 0.3638, 0.4249], ["Nb", 0.4798, 0.4516, 0.4213], ["Nb", 0.3322, 0.8872, 0.849], ["O", 0.4106, 0.1404, 0.6325], ["O", 0.738, 0.6199, 0.7753], ["O", 0.5554, 0.7015, 0.635], ["O", 0.5194, 0.3868, 0.5916], ["N", 0.8053, 0.4054, 0.1799], ["O", 0.5791, 0.3767, 0.0668], ["Nb", 0.284, 0.4482, 0.7815], ["O", 0.3028, 0.3285, 0.6492], ["Nb", 0.4816, 0.2773, 0.6919], ["O", 0.7943, 0.0329, 0.8335], ["Nb", 0.0207, 0.0391, 0.1383], ["O", 0.9651, 0.0171, 0.3008], ["Hf", 0.3232, 0.3096, 0.2601], ["Nb", 0.7522, 0.4619, 0.7977], ["Nb", 0.1215, 0.0319, 0.6544], ["O", 0.8802, 0.9473, 0.1112], ["O", 0.0557, 0.9645, 0.5213], ["Nb", 0.756, 0.9054, 0.2091], ["O", 0.4078, 0.3458, 0.8285], ["O", 0.8817, 0.4205, 0.7237], ["Nb", 0.6888, 0.5131, 0.1001], ["Nb", 0.2122, 0.285, 0.5142], ["Nb", 0.6475, 0.284, 0.9622], ["Nb", 0.0011, 0.4676, 0.465], ["O", 0.9391, 0.5793, 0.5522], ["O", 0.0112, 0.4304, 0.1042], ["O", 0.2246, 0.8215, 0.3093], ["O", 0.264, 0.7175, 0.1156], ["O", 0.3802, 0.8571, 0.996], ["O", 0.5402, 0.0405, 0.458], ["O", 0.2911, 0.0595, 0.9132], ["N", 0.6684, 0.8222, 0.1083], ["O", 0.8693, 0.8038, 0.9141], ["O", 0.275, 0.5523, 0.911], ["O", 0.235, 0.9484, 0.7104], ["Nb", 0.1347, 0.713, 0.3751], ["Nb", 0.7657, 0.4467, 0.3352], ["O", 0.1706, 0.9878, 0.1551], ["N", 0.8981, 0.5672, 0.3284], ["Nb", 0.4961, 0.9983, 0.6249], ["O", 0.0559, 0.6857, 0.2297], ["N", 0.8049, 0.8256, 0.348], ["O", 0.8873, 0.1996, 0.6795], ["O", 0.6579, 0.033, 0.2433], ["O", 0.4289, 0.1814, 0.2931], ["O", 0.8071, 0.7684, 0.5902], ["O", 0.0492, 0.629, 0.0155], ["O", 0.9899, 0.1955, 0.134], ["O", 0.3084, 0.2593, 0.092], ["O", 0.1954, 0.1309, 0.5364], ["O", 0.4195, 0.8701, 0.568], ["O", 0.7119, 0.5818, 0.4568], ["O", 0.6497, 0.8136, 0.8488], ["O", 0.3626, 0.7585, 0.7578], ["O", 0.3234, 0.5596, 0.6766], ["O", 0.4335, 0.9017, 0.2872], ["Nb", 0.6795, 0.7646, 0.6954], ["Nb", 0.7183, 0.7403, 0.98], ["O", 0.026, 0.025, 0.9733], ["O", 0.3639, 0.3389, 0.4423], ["O", 0.4156, 0.4522, 0.271], ["N", 0.7793, 0.4179, 0.9496], ["Nb", 0.3802, 0.1404, 0.0103], ["O", 0.1307, 0.4075, 0.7871], ["Nb", 0.953, 0.5786, 0.1586], ["Nb", 0.831, 0.6804, 0.4475], ["O", 0.2401, 0.7182, 0.5173], ["Hf", 0.3115, 0.8806, 0.1642], ["N", 0.8206, 0.6319, 0.0814], ["O", 0.0015, 0.7756, 0.4395], ["O", 0.6528, 0.9324, 0.6489], ["O", 0.6312, 0.3437, 0.7955], ["Nb", 0.5067, 0.0415, 0.306], ["O", 0.9919, 0.9514, 0.7364], ["O", 0.6214, 0.3796, 0.3876], ["O", 0.9668, 0.2877, 0.9031], ["Nb", 0.1929, 0.676, 0.9814], ["O", 0.1777, 0.8097, 0.8959]]}, "structure_after_r2scan": {"lattice_angstrom": [[11.467, 0.107, -0.011], [0.107, 11.691, 0.041], [-0.011, 0.041, 11.635]], "sites_fractional": [["O", 0.1726, 0.2963, 0.3556], ["O", 0.1052, 0.1675, 0.7459], ["O", 0.4136, 0.031, 0.1265], ["Hf", 0.7734, 0.0789, 0.6766], ["Nb", 0.9154, 0.3194, 0.0526], ["O", 0.6421, 0.5561, 0.2387], ["Nb", 0.3752, 0.7051, 0.5976], ["Nb", 0.0091, 0.3013, 0.738], ["O", 0.4548, 0.966, 0.7769], ["O", 0.5303, 0.1699, 0.9505], ["Nb", 0.917, 0.9365, 0.4271], ["N", 0.0755, 0.3536, 0.5743], ["O", 0.773, 0.2142, 0.0427], ["Nb", 0.9084, 0.9567, 0.8881], ["O", 0.4401, 0.5941, 0.4774], ["O", 0.8211, 0.027, 0.5141], ["O", 0.1366, 0.5441, 0.3997], ["O", 0.6099, 0.6171, 0.985], ["O", 0.6187, 0.1544, 0.6734], ["O", 0.8784, 0.3651, 0.4221], ["Nb", 0.4782, 0.4494, 0.4231], ["Nb", 0.3291, 0.8876, 0.851], ["O", 0.4123, 0.1412, 0.6281], ["O", 0.7411, 0.6231, 0.781], ["O", 0.5593, 0.6993, 0.6333], ["O", 0.5237, 0.3839, 0.5907], ["N", 0.8118, 0.4136, 0.177], ["O", 0.5811, 0.3781, 0.0647], ["Nb", 0.2891, 0.449, 0.7841], ["O", 0.306, 0.328, 0.6524], ["Nb", 0.4853, 0.2743, 0.6911], ["O", 0.7791, 0.045, 0.8525], ["Nb", 0.0245, 0.0388, 0.1277], ["O", 0.944, 0.005, 0.2834], ["Hf", 0.3181, 0.3078, 0.2638], ["Nb", 0.7508, 0.4628, 0.7987], ["Nb", 0.1081, 0.032, 0.6541], ["O", 0.881, 0.9527, 0.0833], ["O", 0.0508, 0.9648, 0.5155], ["Nb", 0.7634, 0.9141, 0.2006], ["O", 0.4142, 0.3443, 0.8303], ["O", 0.8841, 0.4246, 0.7257], ["Nb", 0.6841, 0.5152, 0.0965], ["Nb", 0.2161, 0.2777, 0.5191], ["Nb", 0.6501, 0.2807, 0.9628], ["Nb", 0.0064, 0.4673, 0.4652], ["O", 0.9387, 0.5764, 0.5498], ["O", 0.0215, 0.4293, 0.1048], ["O", 0.2238, 0.8222, 0.3109], ["O", 0.2725, 0.7118, 0.121], ["O", 0.383, 0.8545, 0.9958], ["O", 0.5426, 0.0361, 0.4569], ["O", 0.2904, 0.0587, 0.9164], ["N", 0.671, 0.8313, 0.105], ["O", 0.8642, 0.8074, 0.9059], ["O", 0.2803, 0.5495, 0.9151], ["O", 0.2142, 0.9424, 0.7198], ["Nb", 0.133, 0.713, 0.3727], ["Nb", 0.7685, 0.4497, 0.3343], ["O", 0.1737, 0.984, 0.155], ["N", 0.8971, 0.571, 0.3264], ["Nb", 0.5003, 0.9978, 0.6232], ["O", 0.0563, 0.6836, 0.2298], ["N", 0.7976, 0.8262, 0.3424], ["O", 0.8861, 0.2054, 0.6813], ["O", 0.6614, 0.0377, 0.2394], ["O", 0.4224, 0.1743, 0.2939], ["O", 0.8082, 0.768, 0.586], ["O", 0.0516, 0.6275, 0.0196], ["O", 0.0004, 0.1954, 0.1346], ["O", 0.3046, 0.2551, 0.0961], ["O", 0.1951, 0.1236, 0.5399], ["O", 0.4215, 0.8702, 0.5686], ["O", 0.7096, 0.5809, 0.4553], ["O", 0.6406, 0.8141, 0.8467], ["O", 0.3605, 0.7602, 0.7568], ["O", 0.3282, 0.5599, 0.679], ["O", 0.4414, 0.8946, 0.2889], ["Nb", 0.6827, 0.7622, 0.6958], ["Nb", 0.7135, 0.743, 0.9771], ["O", 0.0353, 0.0301, 0.9646], ["O", 0.3662, 0.3307, 0.444], ["O", 0.4092, 0.4496, 0.2733], ["N", 0.7826, 0.4202, 0.949], ["Nb", 0.3796, 0.1374, 0.0145], ["O", 0.1339, 0.4088, 0.7895], ["Nb", 0.952, 0.5751, 0.156], ["Nb", 0.8263, 0.6824, 0.4413], ["O", 0.2381, 0.721, 0.5199], ["Hf", 0.3176, 0.8742, 0.1672], ["N", 0.8192, 0.6321, 0.0754], ["O", 0.996, 0.7756, 0.4376], ["O", 0.6578, 0.9313, 0.6534], ["O", 0.6368, 0.3377, 0.7973], ["Nb", 0.5082, 0.0371, 0.3045], ["O", 0.9587, 0.976, 0.7322], ["O", 0.6231, 0.3812, 0.3838], ["O", 0.9708, 0.2913, 0.9048], ["Nb", 0.1981, 0.6726, 0.9871], ["O", 0.1767, 0.8067, 0.9041]]}, "run_times": ["r²SCAN and HSE06 on the channel's crystal in our DFT code (8 atoms): 26 s on 16 vCPUs (Intel Xeon).", "melt and quench of the insulator on the channel with PET-MAD, 10 runs (210 atoms): 904 to 1,670 s each on 16 vCPUs (AMD EPYC).", "r²SCAN relaxation of the stack in our DFT code, 10 runs (210 atoms): 156 to 419 s each on 16 vCPUs (AMD EPYC, Intel Xeon).", "melt, quench and vibrations of the glass with PET-MAD, on its energy's gradient, 6 runs (100 atoms): 3,061 to 3,128 s each on 4 vCPUs (AMD EPYC).", "r²SCAN relaxation of the glass in our DFT code, 5 runs (100 atoms): 207 to 1,436 s each on 16 vCPUs (AMD EPYC, Intel Xeon).", "levels of the glass in our DFT code, once with HSE06 and twice with dielectric-dependent PBE0, 5 runs (100 atoms): 250 to 544 s each on 16 vCPUs (AMD EPYC, Intel Xeon).", "r²SCAN relaxation of the glass in our DFT code, with no result: 332 s on 16 vCPUs (Intel Xeon)."]}